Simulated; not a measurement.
{"material": "amorphous SiO₂/largely crystalline HfO₂ with an oxide layer of 75% Zr and 25% Ca", "family": "dipole layers between amorphous silica and largely crystalline hafnia", "design": {"dopant": "Zr", "codopant": "Ca", "share": 25}, "added_cations_1e14_per_cm2": {"Ca": 1.81, "Zr": 5.44}, "method": "Learned potentials made this structure. NEP89 quenched the two films, and PET-MAD relaxed them, and then, with every mass set to 25 u, melted the middle of the stack at 5000 K, held it at 3200 K for 4.5 ps, cooled it to 1400 K in 9 ps and then to 100 K, and relaxed it. r²SCAN at 500 eV (PAW, Γ point, dipole correction) then relaxed it for up to 12 steps, towards 0.12 eV/Å. Atoms tagged 0 stayed where the potentials put them, and those tagged 2 moved as one body. The undoped stacks' and crystalline oxides' values were calculated beforehand in the DFT code, with the same PAW files. A threshold shift is the vacuum step of a blank, which is the same stack with a layer of HfO₂, less this stack's.", "check_against_measurements": "This method missed its check: for six elements, differences between mean shifts were 0.32 V off, where 0.25 was allowed and predicting no change gives 0.44. That supports a large change's direction, and not its size. The other quantities are unchecked. No measured shift was compared for Ca. No measured shift was compared for Zr.", "limits": "There is no silicon channel, gate metal or fixed charge, and the layer was put at the interface by hand. The potentials have no explicit long-range electrostatics. PET-MAD's energies favour large dipoles more than r²SCAN's do, so it probably exaggerates differences between layers. The slab's free faces can set its gap. The melt's height is fixed by an assumed volume for each oxide, which the added thickness mostly repeats.", "note": "This is one small glass. Its step scatters from glass to glass by 0.6 to 1.2 V, depending on the layer, so only the mean of many is a prediction. A state's shares are as the DFT code divides it among the atoms, and another division would give other shares.", "zero_of_the_shifts": "The blank only adds HfO₂ to HfO₂, which should shift nothing, yet its vacuum step lies 0.26 ± 0.05 V from that of the stack with no layer, for an unknown cause. So the zero of these shifts is unsure by about that much, and those from the blank were mostly more negative than the measured ones.", "threshold_shift_of_all_cells_V": {"mean": -0.308, "standard_error": 0.065, "cells": 126, "mean_from_the_stack_with_no_layer": -0.053}, "r2SCAN": {"vacuum_step_hafnia_less_silica_eV": -0.352, "slab_gap_eV": 3.864, "highest_filled_state_shares": {"O": 0.95, "Si": 0.0, "Hf": 0.04, "Ca": 0.0, "Zr": 0.0}, "lowest_empty_state_shares": {"O": 0.33, "Si": 0.01, "Hf": 0.06, "Ca": 0.0, "Zr": 0.6}, "threshold_shift_V": -0.943, "largest_force_left_eV_per_angstrom": 0.03, "dopants": {"Ca": {"effective_coordination_number": 5.27, "oxygen_bond_angstrom": 2.315, "share_of_its_oxygens_on_Si": 0.45, "share_of_its_oxygens_on_Hf": 0.45}, "Zr": {"effective_coordination_number": 4.57, "oxygen_bond_angstrom": 2.043, "share_of_its_oxygens_on_Si": 0.39, "share_of_its_oxygens_on_Hf": 0.48}}, "Si_O_Si_bridges": 43, "oxygens_on_one_Si": 10, "O_O_bonds": 0}, "structure_from_the_learned_potentials": {"cell_angstrom": [10.5, 10.5, 29.0], "elements": "O O Si O O O O Si O O O Si O O O Si O Si Si O O O O O O O Si O Si Si O O O Si O O Si O Si O Si O O O O Si O O Si O Si O O O O Si O O Si O O Si Si O O Si Si O Si Si O O O O Hf O O O O O O O O O Hf Hf O Hf Hf O O Hf O Hf O O O Hf O Hf Hf O O O O O O Hf Hf O O O Hf Hf O O Hf O Hf O O Hf O O O Hf O O O O Hf Hf O Hf O O O Hf O O O O Hf Hf O O O O Ca O Zr Zr O Zr Ca O O O O O Zr Zr O O O Zr", "tags": "1000100110000110010010110010011010101111100110011111001110000100111100112212111222122212111221121121212122212211121212112222122111122211211121211111111111111111111111", "positions_angstrom": [[4.917, 6.493, 9.244], [10.329, 9.98, 5.543], [3.38, 1.358, 6.246], [6.757, 5.049, 8.44], [0.589, 9.671, 10.227], [6.169, 8.656, 5.743], [4.841, 9.188, 7.925], [3.396, 7.696, 11.888], [5.547, 2.222, 12.155], [3.032, 5.545, 5.318], [8.821, 7.913, 5.619], [7.364, 7.682, 6.286], [7.902, 3.769, 6.471], [8.434, 7.52, 10.652], [1.727, 2.612, 9.356], [0.332, 0.782, 6.361], [10.494, 8.426, 7.651], [3.432, 2.471, 9.169], [10.331, 9.633, 8.74], [9.469, 2.91, 8.467], [8.034, 2.612, 11.576], [4.723, 3.605, 9.067], [3.684, 6.086, 11.707], [3.802, 1.409, 10.354], [10.488, 4.592, 6.763], [1.016, 7.548, 5.352], [0.255, 3.286, 9.503], [3.54, 8.05, 5.98], [9.413, 3.357, 6.906], [3.33, 4.755, 12.557], [9.803, 3.332, 13.562], [0.295, 0.471, 7.965], [10.294, 3.635, 11.009], [10.304, 8.426, 6.021], [1.777, 4.719, 13.036], [1.853, 0.997, 5.926], [0.195, 10.2, 11.765], [4.265, 4.385, 13.781], [3.993, 2.129, 11.783], [7.034, 3.937, 13.495], [9.556, 2.66, 12.116], [9.912, 2.078, 6.039], [6.963, 6.157, 5.982], [6.205, 4.58, 10.982], [0.72, 4.877, 9.21], [3.625, 4.202, 6.084], [1.872, 6.428, 7.483], [1.857, 7.643, 12.406], [7.749, 8.395, 9.41], [3.672, 8.396, 10.411], [5.558, 4.961, 9.52], [10.293, 1.267, 11.745], [3.558, 1.579, 7.853], [3.666, 2.724, 5.394], [6.27, 8.707, 9.981], [4.878, 8.176, 9.32], [3.026, 1.609, 12.938], [4.324, 0.111, 5.779], [2.386, 6.914, 6.0], [5.187, 4.408, 6.451], [7.48, 7.823, 7.886], [8.717, 7.893, 12.278], [4.714, 9.126, 6.324], [2.556, 3.998, 7.307], [9.399, 9.382, 12.243], [6.676, 3.39, 12.042], [2.288, 0.594, 13.956], [10.03, 3.427, 16.21], [6.7, 4.818, 6.828], [1.29, 4.928, 7.719], [9.872, 6.899, 12.838], [8.748, 9.652, 9.15], [6.304, 5.816, 23.618], [1.054, 8.57, 21.857], [6.364, 3.361, 18.321], [1.046, 5.842, 21.666], [0.791, 7.523, 17.957], [0.976, 2.21, 17.892], [8.106, 7.511, 17.698], [4.558, 8.572, 21.846], [4.556, 0.596, 21.661], [6.304, 0.566, 23.613], [4.637, 9.84, 17.97], [2.801, 5.817, 23.612], [9.806, 9.69, 22.155], [8.052, 1.853, 23.25], [2.931, 7.152, 19.361], [8.053, 7.102, 23.248], [1.025, 0.807, 19.53], [4.545, 4.824, 17.921], [4.539, 2.287, 18.039], [4.554, 1.854, 23.244], [4.552, 3.32, 21.855], [4.487, 0.755, 19.474], [6.291, 4.688, 19.986], [9.804, 8.254, 23.682], [6.118, 7.216, 19.26], [8.085, 0.875, 19.576], [6.302, 8.257, 23.669], [4.493, 5.996, 19.593], [4.554, 7.106, 23.239], [8.178, 2.261, 18.008], [6.302, 3.007, 23.679], [8.085, 4.729, 18.112], [1.05, 3.317, 21.854], [9.801, 5.812, 23.618], [8.06, 8.566, 21.857], [2.766, 3.43, 18.293], [9.799, 4.436, 22.148], [9.8, 3.005, 23.675], [9.657, 7.269, 19.815], [9.764, 4.785, 20.053], [7.985, 6.13, 19.493], [2.8, 4.438, 22.148], [9.826, 9.93, 19.997], [2.807, 8.256, 23.669], [9.723, 8.67, 18.304], [9.807, 0.564, 23.627], [9.821, 3.555, 18.457], [2.684, 9.998, 19.91], [2.801, 3.006, 23.675], [2.807, 9.689, 22.144], [8.059, 0.591, 21.67], [4.555, 5.842, 21.662], [0.488, 10.265, 17.679], [1.052, 1.853, 23.247], [2.808, 0.565, 23.611], [1.06, 4.735, 18.205], [6.359, 9.916, 19.972], [8.092, 10.072, 17.996], [8.11, 3.593, 15.12], [6.304, 4.438, 22.149], [8.05, 3.313, 21.855], [1.051, 7.104, 23.246], [9.847, 2.018, 19.863], [1.235, 1.478, 14.889], [8.051, 5.841, 21.666], [1.047, 6.24, 19.502], [2.733, 1.964, 19.711], [2.888, 4.634, 20.008], [1.049, 0.595, 21.666], [6.262, 8.666, 16.008], [6.31, 9.689, 22.144], [6.423, 8.9, 18.104], [6.315, 1.905, 19.747], [2.485, 8.07, 15.469], [7.543, 7.888, 13.372], [9.763, 8.425, 15.447], [0.662, 5.897, 11.408], [6.338, 3.59, 16.204], [7.948, 7.503, 15.363], [1.085, 4.022, 14.906], [2.748, 3.839, 16.108], [4.406, 8.521, 14.942], [2.558, 8.82, 17.809], [8.194, 5.602, 15.359], [1.313, 10.116, 12.999], [8.605, 1.51, 15.316], [3.423, 10.364, 14.801], [4.388, 8.308, 12.995], [0.832, 7.627, 14.416], [4.648, 4.675, 15.725], [3.44, 3.618, 11.407], [0.715, 5.865, 15.219], [4.79, 6.57, 15.536], [10.232, 1.262, 16.26]]}, "structure_after_r2SCAN": {"cell_angstrom": [10.5, 10.5, 29.0], "elements": "O O Si O O O O Si O O O Si O O O Si O Si Si O O O O O O O Si O Si Si O O O Si O O Si O Si O Si O O O O Si O O Si O Si O O O O Si O O Si O O Si Si O O Si Si O Si Si O O O O Hf O O O O O O O O O Hf Hf O Hf Hf O O Hf O Hf O O O Hf O Hf Hf O O O O O O Hf Hf O O O Hf Hf O O Hf O Hf O O Hf O O O Hf O O O O Hf Hf O Hf O O O Hf O O O O Hf Hf O O O O Ca O Zr Zr O Zr Ca O O O O O Zr Zr O O O Zr", "tags": "1000100110000110010010110010011010101111100110011111001110000100111100112212111222122212111221121121212122212211121212112222122111122211211121211111111111111111111111", "positions_angstrom": [[4.889, 6.526, 9.162], [10.329, 9.98, 5.543], [3.38, 1.358, 6.246], [6.757, 5.049, 8.44], [0.542, 9.677, 10.226], [6.169, 8.656, 5.743], [4.841, 9.188, 7.925], [3.136, 7.726, 11.697], [5.392, 2.309, 12.147], [3.032, 5.545, 5.318], [8.821, 7.913, 5.619], [7.364, 7.682, 6.286], [7.902, 3.769, 6.471], [8.391, 7.509, 10.564], [1.698, 2.585, 9.309], [0.332, 0.782, 6.361], [10.494, 8.426, 7.651], [3.416, 2.482, 9.166], [10.331, 9.633, 8.74], [9.469, 2.91, 8.467], [7.855, 2.666, 11.455], [4.723, 3.605, 9.067], [3.365, 6.118, 11.432], [3.768, 1.387, 10.326], [10.488, 4.592, 6.763], [1.016, 7.548, 5.352], [0.248, 3.275, 9.484], [3.54, 8.05, 5.98], [9.413, 3.357, 6.906], [3.084, 4.802, 12.327], [9.601, 3.402, 13.421], [0.295, 0.471, 7.965], [10.189, 3.624, 10.941], [10.304, 8.426, 6.021], [1.547, 4.74, 12.827], [1.853, 0.997, 5.926], [0.05, 10.218, 11.722], [4.075, 4.539, 13.529], [3.858, 2.158, 11.735], [6.872, 4.071, 13.373], [9.371, 2.679, 12.008], [9.912, 2.078, 6.039], [6.963, 6.157, 5.982], [6.08, 4.686, 10.953], [0.723, 4.867, 9.205], [3.625, 4.202, 6.084], [1.872, 6.428, 7.483], [1.594, 7.705, 12.206], [7.707, 8.437, 9.377], [3.541, 8.435, 10.254], [5.508, 5.001, 9.467], [10.091, 1.265, 11.666], [3.558, 1.579, 7.853], [3.666, 2.724, 5.394], [6.228, 8.728, 9.966], [4.836, 8.198, 9.293], [2.826, 1.679, 12.846], [4.324, 0.111, 5.779], [2.386, 6.914, 6.0], [5.187, 4.408, 6.451], [7.48, 7.823, 7.886], [8.532, 7.917, 12.193], [4.714, 9.126, 6.324], [2.556, 3.998, 7.307], [9.264, 9.382, 12.18], [6.522, 3.464, 11.962], [2.087, 0.681, 13.877], [9.751, 3.506, 15.994], [6.7, 4.818, 6.828], [1.29, 4.928, 7.719], [9.63, 6.905, 12.808], [8.728, 9.678, 9.113], [5.979, 5.955, 23.301], [0.729, 8.709, 21.54], [6.041, 3.47, 18.063], [0.721, 5.981, 21.349], [0.502, 7.622, 17.647], [0.682, 2.306, 17.63], [7.794, 7.602, 17.424], [4.233, 8.711, 21.529], [4.231, 0.736, 21.344], [5.979, 0.705, 23.296], [4.341, 9.941, 17.664], [2.476, 5.956, 23.295], [9.482, 9.829, 21.838], [7.727, 1.992, 22.933], [2.625, 7.273, 19.05], [7.728, 7.241, 22.931], [0.728, 0.916, 19.239], [4.241, 4.904, 17.652], [4.23, 2.375, 17.749], [4.229, 1.994, 22.927], [4.228, 3.46, 21.538], [4.18, 0.864, 19.166], [5.975, 4.819, 19.684], [9.479, 8.394, 23.365], [5.797, 7.329, 18.947], [7.789, 0.98, 19.26], [5.977, 8.396, 23.352], [4.178, 6.123, 19.292], [4.229, 7.246, 22.922], [7.883, 2.36, 17.687], [5.977, 3.146, 23.362], [7.773, 4.821, 17.819], [0.725, 3.457, 21.538], [9.476, 5.952, 23.301], [7.735, 8.706, 21.54], [2.461, 3.529, 18.016], [9.474, 4.576, 21.831], [9.475, 3.144, 23.358], [9.351, 7.39, 19.501], [9.451, 4.926, 19.741], [7.677, 6.244, 19.184], [2.475, 4.577, 21.831], [9.516, 10.052, 19.678], [2.482, 8.395, 23.352], [9.433, 8.764, 17.987], [9.482, 0.703, 23.31], [9.52, 3.661, 18.187], [2.376, 10.118, 19.597], [2.476, 3.145, 23.358], [2.482, 9.828, 21.827], [7.734, 0.73, 21.353], [4.23, 5.981, 21.345], [0.219, 10.352, 17.39], [0.727, 1.992, 22.93], [2.483, 0.704, 23.294], [0.754, 4.835, 17.898], [6.056, 10.043, 19.654], [7.804, 10.176, 17.68], [7.842, 3.669, 15.017], [5.979, 4.577, 21.832], [7.725, 3.452, 21.538], [0.726, 7.243, 22.929], [9.535, 2.137, 19.57], [0.985, 1.557, 14.728], [7.726, 5.98, 21.349], [0.744, 6.346, 19.19], [2.433, 2.086, 19.439], [2.562, 4.769, 19.698], [0.724, 0.734, 21.349], [6.031, 8.796, 15.735], [5.985, 9.829, 21.827], [6.124, 9.019, 17.821], [6.018, 2.019, 19.453], [2.254, 8.175, 15.253], [7.282, 7.955, 13.178], [9.505, 8.527, 15.304], [0.357, 5.96, 11.29], [6.022, 3.67, 15.964], [7.7, 7.572, 15.174], [0.806, 4.105, 14.7], [2.494, 3.903, 15.834], [4.194, 8.616, 14.743], [2.264, 8.94, 17.528], [7.972, 5.687, 15.193], [1.152, 10.148, 12.95], [8.328, 1.584, 15.039], [3.227, 10.466, 14.719], [4.133, 8.316, 12.809], [0.592, 7.73, 14.278], [4.371, 4.778, 15.488], [3.27, 3.607, 11.243], [0.511, 5.953, 15.028], [4.548, 6.684, 15.373], [9.923, 1.335, 16.038]]}, "run_times": ["melt and quench of 2 cells with the learned potential PET-MAD, 64 runs (166 atoms): 1,982 to 6,646 s each on 4 vCPUs (AMD EPYC, Intel Xeon).", "r²SCAN relaxation, 126 runs (166 atoms): 110 to 870 s each on 16 vCPUs (AMD EPYC, Intel Xeon).", "HSE06 single point, 4 runs (166 atoms): 451 to 991 s each on 16 vCPUs (AMD EPYC, Intel Xeon)."]}